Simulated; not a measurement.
{"material": "amorphous SiO₂/largely crystalline HfO₂ with an oxide layer of 50% Ca and 50% Nb, at 3.6×10¹⁴ cations/cm²", "family": "thinner and thicker dipole layers between amorphous silica and largely crystalline hafnia", "design": {"dopant": "Ca", "codopant": "Nb", "share": 50, "cations": 4}, "added_cations_1e14_per_cm2": {"Ca": 1.81, "Nb": 1.81}, "method": "Learned potentials made this structure. NEP89 quenched the two films, and PET-MAD relaxed them, and then, with every mass set to 25 u, melted the middle of the stack at 5000 K, held it at 3200 K for 4.5 ps, cooled it to 1400 K in 9 ps and then to 100 K, and relaxed it. r²SCAN at 500 eV (PAW, Γ point, dipole correction) then relaxed it for up to 12 steps, towards 0.12 eV/Å. Atoms tagged 0 stayed where the potentials put them, and those tagged 2 moved as one body. The undoped stacks' and crystalline oxides' values were calculated beforehand in the DFT code, with the same PAW files. A threshold shift is the vacuum step of a blank, which is the same stack with a layer of HfO₂, less this stack's. The blank's layer has as many cations as this one. What HSE06 adds to the blank is taken from a blank with eight. No cell was tested for whether bonds still join the silica to the hafnia.", "check_against_measurements": "At this dose the method failed its check. With La, Al and Y, mean shifts from the blank were 0.165 V off, where predicting no shift gives 0.166, though the three came out in the measured order. From the stack with no layer, which wasn't the check's zero, they were 0.05 V off. The measured values were interpolated or scaled from other doses, and the other elements and quantities are unchecked at this one. No measured shift was compared for Ca. No measured shift was compared for Nb.", "limits": "There is no silicon channel, gate metal or fixed charge, and the layer was put at the interface by hand. The potentials have no explicit long-range electrostatics. PET-MAD's energies favour large dipoles more than r²SCAN's do, so it probably exaggerates differences between layers. The slab's free faces can set its gap. The melt's height is fixed by an assumed volume for each oxide, which the added thickness mostly repeats.", "note": "This is one small glass. Its step scatters from glass to glass by 0.6 to 1.2 V, depending on the layer, so only the mean of many is a prediction. A state's shares are as the DFT code divides it among the atoms, and another division would give other shares.", "zero_of_the_shifts": "The blank only adds HfO₂ to HfO₂, which should shift nothing, yet its vacuum step lies 0.21 ± 0.05 V from that of the stack with no layer, for an unknown cause. So the zero of these shifts is unsure by about that much, and those from the blank were mostly more negative than the measured ones.", "threshold_shift_of_all_cells_V": {"mean": -0.224, "standard_error": 0.067, "cells": 128, "mean_from_the_stack_with_no_layer": -0.011}, "r2SCAN": {"vacuum_step_hafnia_less_silica_eV": -0.548, "slab_gap_eV": 3.773, "highest_filled_state_shares": {"Si": 0.0, "O": 0.95, "Hf": 0.04, "Ca": 0.0, "Nb": 0.0}, "lowest_empty_state_shares": {"Si": 0.01, "O": 0.33, "Hf": 0.05, "Ca": 0.01, "Nb": 0.6}, "threshold_shift_V": -0.853, "largest_force_left_eV_per_angstrom": 0.094, "dopants": {"Ca": {"effective_coordination_number": 5.4, "oxygen_bond_angstrom": 2.339, "share_of_its_oxygens_on_Si": 0.3, "share_of_its_oxygens_on_Hf": 0.6}, "Nb": {"effective_coordination_number": 4.38, "oxygen_bond_angstrom": 1.883, "share_of_its_oxygens_on_Si": 0.44, "share_of_its_oxygens_on_Hf": 0.44}}, "Si_O_Si_bridges": 44, "oxygens_on_one_Si": 8, "O_O_bonds": 0}, "structure_from_the_learned_potentials": {"cell_angstrom": [10.5, 10.5, 28.0], "elements": "Si O O Si Si Si Si O O Si Si O Si O O O O O O Si O O Si O O O O Si O Si O Si O O O O O O Si O O O Si O Si O Si Si O Si O Si Si O O Si O O O O O O O Si O Si O O O O O O O O O Hf Hf Hf O O O Hf O Hf O Hf O Hf Hf Hf O O O Hf O O Hf Hf O O Hf Hf O O O Hf O O Hf O O Hf O O O O O Hf Hf O O Hf O O Hf O O Hf Hf O O O O O O O O O O O Hf O O O Ca O O O O O O Nb O Nb Ca", "tags": "00011000001101010111011001100101111101110100111110001101111001001010101012121222221222212211211211212121112211121121212211221222211121121121112211111111111", "positions_angstrom": [[0.76, 0.581, 5.969], [4.452, 4.374, 8.134], [8.65, 3.185, 6.858], [1.811, 5.577, 13.945], [10.188, 4.79, 10.497], [4.683, 7.5, 6.668], [5.706, 1.906, 6.061], [0.191, 9.733, 6.675], [2.17, 0.05, 5.316], [8.631, 1.666, 6.268], [6.208, 7.013, 10.642], [4.697, 6.677, 10.215], [9.533, 9.768, 7.818], [0.755, 5.313, 15.094], [4.379, 6.017, 6.055], [0.81, 3.737, 11.058], [1.183, 1.844, 6.894], [1.676, 0.135, 10.762], [9.029, 4.841, 11.587], [8.301, 0.433, 12.607], [5.341, 3.475, 5.796], [5.676, 10.185, 9.47], [3.486, 7.122, 15.674], [3.704, 10.429, 7.571], [3.813, 7.754, 8.024], [3.782, 1.406, 9.697], [0.307, 6.291, 10.453], [9.352, 4.511, 7.461], [2.787, 3.875, 6.158], [2.263, 3.515, 11.731], [4.206, 8.718, 5.678], [7.858, 5.289, 12.589], [10.162, 9.91, 9.299], [7.347, 3.911, 13.211], [5.535, 1.789, 15.019], [4.281, 10.367, 11.717], [7.197, 1.58, 5.518], [6.21, 8.48, 11.339], [3.199, 4.374, 9.173], [6.653, 5.953, 11.744], [8.646, 0.603, 7.511], [2.755, 2.009, 12.069], [1.56, 3.396, 7.105], [2.054, 3.38, 8.65], [3.365, 7.12, 9.43], [7.56, 1.644, 18.882], [1.119, 7.36, 11.352], [3.103, 0.807, 11.048], [2.415, 7.894, 10.492], [7.62, 7.162, 7.817], [9.89, 1.242, 5.275], [4.726, 0.668, 8.601], [5.78, 10.009, 11.093], [2.28, 4.19, 13.195], [8.622, 8.436, 7.814], [0.144, 10.106, 10.823], [7.182, 6.903, 9.355], [3.428, 4.1, 10.747], [3.272, 5.824, 14.701], [9.582, 4.357, 9.058], [0.354, 4.46, 6.826], [0.208, 8.67, 11.592], [4.675, 0.869, 5.341], [4.265, 4.461, 6.51], [9.616, 0.583, 11.626], [3.661, 10.243, 5.946], [2.519, 5.823, 9.013], [8.454, 5.859, 7.232], [1.492, 6.677, 12.786], [5.608, 1.663, 7.678], [8.173, 1.484, 13.821], [6.298, 7.531, 6.93], [6.062, 4.486, 15.334], [6.556, 1.568, 22.722], [2.27, 5.206, 18.733], [5.118, 1.567, 21.196], [6.113, 1.475, 17.489], [10.373, 5.062, 21.192], [6.23, 10.316, 20.91], [9.001, 5.061, 22.66], [3.704, 6.822, 20.717], [10.368, 1.566, 21.194], [2.195, 10.088, 16.885], [5.116, 8.568, 21.202], [3.702, 10.32, 20.714], [7.703, 10.315, 22.294], [8.962, 3.307, 20.709], [3.399, 6.886, 18.656], [7.706, 6.814, 22.295], [7.707, 3.312, 22.292], [9.862, 8.448, 15.503], [2.208, 7.08, 16.74], [3.745, 8.572, 22.674], [0.835, 5.026, 17.181], [7.256, 6.796, 17.107], [8.956, 6.817, 20.71], [3.425, 10.26, 18.566], [8.824, 10.41, 18.594], [1.304, 8.567, 22.722], [10.085, 4.95, 19.04], [2.453, 6.817, 22.299], [8.926, 3.193, 18.555], [6.239, 3.315, 20.901], [10.308, 3.248, 17.027], [7.659, 8.566, 18.805], [3.454, 3.392, 18.602], [0.99, 3.314, 20.901], [6.562, 5.063, 22.722], [1.196, 1.574, 16.842], [2.389, 1.593, 18.508], [4.658, 6.784, 16.837], [2.455, 3.314, 22.296], [4.839, 5.193, 18.988], [2.258, 8.542, 18.858], [0.982, 6.816, 20.908], [4.865, 8.511, 18.958], [0.98, 10.318, 20.908], [8.696, 6.714, 18.604], [2.451, 10.318, 22.298], [8.997, 8.567, 22.665], [3.698, 8.416, 14.849], [6.296, 8.652, 17.326], [3.746, 1.567, 22.671], [3.711, 3.313, 20.713], [6.071, 5.123, 17.246], [6.231, 6.818, 20.911], [1.31, 5.064, 22.722], [10.367, 8.567, 21.194], [5.122, 5.064, 21.198], [2.344, 3.602, 16.884], [7.373, 10.376, 17.105], [10.23, 0.028, 17.093], [8.953, 10.317, 20.708], [2.213, 1.63, 15.196], [4.968, 3.263, 17.278], [6.557, 8.566, 22.725], [4.835, 1.482, 19.095], [6.796, 8.527, 15.284], [1.304, 1.57, 22.723], [10.117, 8.681, 19.004], [0.701, 8.672, 17.271], [4.853, 10.322, 17.074], [3.75, 5.066, 22.667], [8.996, 1.561, 22.667], [3.74, 0.026, 15.017], [10.099, 1.57, 19.122], [8.435, 9.414, 13.161], [7.606, 4.814, 18.518], [10.204, 6.756, 17.321], [7.656, 2.765, 16.569], [6.907, 0.474, 11.728], [8.393, 8.123, 14.506], [8.376, 6.383, 13.68], [7.043, 2.85, 14.782], [3.709, 3.393, 15.104]]}, "structure_after_r2SCAN": {"cell_angstrom": [10.5, 10.5, 28.0], "elements": "Si O O Si Si Si Si O O Si Si O Si O O O O O O Si O O Si O O O O Si O Si O Si O O O O O O Si O O O Si O Si O Si Si O Si O Si Si O O Si O O O O O O O Si O Si O O O O O O O O O Hf Hf Hf O O O Hf O Hf O Hf O Hf Hf Hf O O O Hf O O Hf Hf O O Hf Hf O O O Hf O O Hf O O Hf O O O O O Hf Hf O O Hf O O Hf O O Hf Hf O O O O O O O O O O O Hf O O O Ca O O O O O O Nb O Nb Ca", "tags": "00011000001101010111011001100101111101110100111110001101111001001010101012121222221222212211211211212121112211121121212211221222211121121121112211111111111", "positions_angstrom": [[0.76, 0.581, 5.969], [4.452, 4.374, 8.134], [8.65, 3.185, 6.858], [1.822, 5.578, 13.919], [10.19, 4.796, 10.49], [4.683, 7.5, 6.668], [5.706, 1.906, 6.061], [0.191, 9.733, 6.675], [2.17, 0.05, 5.316], [8.631, 1.666, 6.268], [6.202, 7.013, 10.636], [4.695, 6.669, 10.205], [9.533, 9.768, 7.818], [0.76, 5.319, 15.059], [4.379, 6.017, 6.055], [0.816, 3.741, 11.034], [1.183, 1.844, 6.894], [1.699, 0.125, 10.722], [9.026, 4.834, 11.565], [8.32, 0.446, 12.558], [5.341, 3.475, 5.796], [5.672, 10.172, 9.45], [3.529, 7.115, 15.62], [3.704, 10.429, 7.571], [3.813, 7.754, 8.024], [3.794, 1.42, 9.691], [0.303, 6.3, 10.441], [9.352, 4.511, 7.461], [2.787, 3.875, 6.158], [2.26, 3.514, 11.717], [4.206, 8.718, 5.678], [7.856, 5.284, 12.563], [10.17, 9.907, 9.288], [7.33, 3.907, 13.169], [5.562, 1.779, 14.979], [4.299, 10.377, 11.701], [7.197, 1.58, 5.518], [6.206, 8.481, 11.326], [3.2, 4.373, 9.172], [6.648, 5.949, 11.727], [8.646, 0.603, 7.511], [2.738, 2.004, 12.048], [1.56, 3.396, 7.105], [2.054, 3.38, 8.65], [3.364, 7.116, 9.427], [7.59, 1.64, 18.832], [1.121, 7.366, 11.338], [3.114, 0.806, 11.036], [2.413, 7.897, 10.473], [7.62, 7.162, 7.817], [9.89, 1.242, 5.275], [4.726, 0.668, 8.601], [5.794, 10.012, 11.073], [2.275, 4.188, 13.173], [8.622, 8.436, 7.814], [0.162, 10.112, 10.808], [7.177, 6.906, 9.348], [3.436, 4.098, 10.743], [3.291, 5.817, 14.651], [9.582, 4.357, 9.058], [0.354, 4.46, 6.826], [0.221, 8.682, 11.585], [4.675, 0.869, 5.341], [4.265, 4.461, 6.51], [9.646, 0.608, 11.596], [3.661, 10.243, 5.946], [2.518, 5.82, 9.007], [8.454, 5.859, 7.232], [1.505, 6.682, 12.762], [5.608, 1.663, 7.678], [8.185, 1.494, 13.764], [6.298, 7.531, 6.93], [6.075, 4.478, 15.287], [6.579, 1.56, 22.665], [2.293, 5.213, 18.686], [5.141, 1.558, 21.139], [6.142, 1.466, 17.441], [10.397, 5.054, 21.135], [6.254, 10.307, 20.852], [9.024, 5.052, 22.603], [3.728, 6.814, 20.66], [10.391, 1.558, 21.136], [2.231, 10.091, 16.83], [5.139, 8.56, 21.145], [3.726, 10.312, 20.657], [7.727, 10.307, 22.237], [8.986, 3.298, 20.652], [3.424, 6.887, 18.605], [7.729, 6.806, 22.238], [7.73, 3.303, 22.235], [9.932, 8.445, 15.415], [2.247, 7.092, 16.676], [3.768, 8.564, 22.617], [0.856, 5.019, 17.142], [7.278, 6.782, 17.083], [8.979, 6.808, 20.653], [3.457, 10.256, 18.512], [8.857, 10.402, 18.54], [1.327, 8.559, 22.664], [10.114, 4.943, 18.975], [2.477, 6.808, 22.242], [8.952, 3.18, 18.5], [6.262, 3.306, 20.844], [10.34, 3.239, 16.971], [7.694, 8.559, 18.757], [3.48, 3.396, 18.551], [1.013, 3.306, 20.844], [6.585, 5.054, 22.665], [1.225, 1.573, 16.795], [2.424, 1.592, 18.453], [4.69, 6.759, 16.776], [2.478, 3.306, 22.238], [4.866, 5.187, 18.931], [2.285, 8.538, 18.805], [1.006, 6.808, 20.851], [4.894, 8.5, 18.899], [1.004, 10.309, 20.851], [8.729, 6.705, 18.551], [2.474, 10.309, 22.241], [9.02, 8.558, 22.608], [3.769, 8.4, 14.792], [6.337, 8.646, 17.287], [3.77, 1.559, 22.614], [3.735, 3.305, 20.656], [6.103, 5.106, 17.206], [6.254, 6.809, 20.854], [1.333, 5.056, 22.664], [10.391, 8.559, 21.137], [5.146, 5.056, 21.141], [2.375, 3.608, 16.838], [7.405, 10.371, 17.065], [10.26, 0.017, 17.039], [8.976, 10.309, 20.65], [2.253, 1.641, 15.157], [4.992, 3.253, 17.236], [6.58, 8.557, 22.668], [4.864, 1.463, 19.037], [6.875, 8.507, 15.252], [1.327, 1.562, 22.666], [10.149, 8.672, 18.944], [0.733, 8.67, 17.212], [4.887, 10.315, 17.018], [3.773, 5.057, 22.61], [9.02, 1.553, 22.61], [3.758, 0.012, 14.984], [10.135, 1.564, 19.058], [8.445, 9.42, 13.096], [7.64, 4.797, 18.47], [10.233, 6.76, 17.266], [7.685, 2.771, 16.528], [6.934, 0.482, 11.666], [8.449, 8.126, 14.44], [8.409, 6.376, 13.632], [7.06, 2.848, 14.742], [3.734, 3.401, 15.06]]}, "run_times": ["melt and quench of 2 cells with the learned potential PET-MAD, 64 runs (155 atoms): 2,238 to 5,243 s each on 4 vCPUs (AMD EPYC, Intel Xeon).", "r²SCAN relaxation, 128 runs (155 atoms): 98 to 640 s each on 16 vCPUs (AMD EPYC, Intel Xeon).", "HSE06 single point, 4 runs (155 atoms): 400 to 647 s each on 16 vCPUs (AMD EPYC)."]}